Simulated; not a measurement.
{"formula": "ZnGa5Al6", "space_group": "C2/m", "property": "plasma frequency and Fermi velocity", "method": {"name": "r²SCAN", "program": "The DFT code and BoltzTraP2 26.3.1", "known_error": "In our tests on 28 metals, its plasma frequencies missed the measured ones by 13% in the median and were mostly too high, most of all in the magnets Fe and FeSn, at 1.7 and 2.6 times the measured."}, "notes": ["The sums over the Fermi surface are at 300 K, without spin–orbit coupling. The plasma frequency is Drude's, unscreened. All electrons are taken to have one mean free path λ, which isn't calculated. Correlations that make electrons heavier are left out."], "caution": "Some of these results are doubtful; see the notes after them.", "values": {"plasma_frequency_eV": 10.49, "rms_fermi_velocity_1e5_m_per_s": 14.1, "resistivity_times_mean_free_path_1e-16_ohm_m2": 6.67, "lowest_plasma_frequency_eV": 10.38, "highest_plasma_frequency_eV": 10.7, "resistivity_times_mean_free_path_along_best_axis_1e-16_ohm_m2": 6.4, "resistivity_times_mean_free_path_along_worst_axis_1e-16_ohm_m2": 6.88}, "structure": {"cell": {"a": 9.367, "b": 8.636, "c": 4.92, "beta": 100.51}, "sites": [["Zn", "2a", 0, 0, 0], ["Ga", "2d", 0, 0.5, 0.5], ["Ga", "4g", 0, 0.3296, 0], ["Ga", "4h", 0, 0.1632, 0.5], ["Al", "4i", 0.2501, 0, 0.7549], ["Al", "8j", 0.2485, 0.1653, 0.2513]], "relaxed_in": "r²SCAN", "starting_structure": "a calculated one from the Alexandria database"}, "ground_state": {"method": "r²SCAN", "program": "dft", "energy_above_hull_meV_per_atom": 82, "magnetic_order": "none"}, "notes_on_the_results": {"notes": ["The plasma frequency is 10.70 eV at 13° from the normal to the bc plane, 10.40 along b and 10.38 at 13° from c, with a root mean square of 10.49. On their own k-mesh, these sums have 0.34 states per eV and atom at the Fermi level.", "The resistivity times λ is 6.40 × 10⁻¹⁶ Ω m² at 10° from the normal to the bc plane, 6.74 at 10° from c and 6.88 along b, with a harmonic mean of 6.67.", "A check of the slopes at some points suggests that the interpolation makes the plasma frequency about 5% too low."]}, "run_times": {"this_property": ["r²SCAN single point with band energies, 21 runs (12 atoms, 252 k-points): from 10 s (bands at 115 k-points) to 42 s (bands at 2,000 k-points) on 16 vCPUs (AMD EPYC), summing to 9.2 min.", "BoltzTraP2, band interpolation and Boltzmann transport, 4 runs (12 atoms, 9 bands): from 19 s (300 irreducible k-points) to 36 s (2,314 irreducible k-points) on 4 vCPUs (Intel Xeon), summing to 95 s.", "BoltzTraP2, band interpolation and Boltzmann transport, 2 runs (12 atoms, 9 bands): 1.9 min (6,354 irreducible k-points) and 7.7 min (14,000 irreducible k-points) on 32 vCPUs (AMD EPYC).", "Together these used 7.7 vCPU-hours."]}}